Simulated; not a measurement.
{"formula": "NiPS3", "space_group": "C2/m", "property": "relaxed structure and formation energy", "method": {"name": "r²SCAN+rVV10", "program": "dft", "known_error": "On layered crystals in our tests, it missed measured formation enthalpies by 0.08 eV per atom and volumes by 1.9% on average. Its competing phases and elements may have used any of our builds. Put on one zero, their energies agreed within 0.13 meV per atom in nine of ten, but about one magnetic run in fifty ended in another state."}, "notes": ["A learned potential took the relaxation's first steps, and DFT finished it. No distortion of lower symmetry was looked for, except any that an order of spins or orbitals brings, so the crystal may be unstable against one.", "The hull is built from a list of measured and predicted phases of these elements, in the same method. Most of those were relaxed by a learned potential and then loosely by DFT, which in a few left the potential's cell as it was.", "In our tests the cohesive energies of 22 transition metals missed by 0.4 eV per atom on average, and a compound carries its elements' errors in proportion.", "A label such as S1 counts that element's sites, in the structure's order.", "Our list of phases has no other structure of this formula, so none was compared.", "Its gap is called direct or indirect in the zone of the magnetic cell, which is twice as large as the crystal's primitive cell and folds its bands.", "Without a U, the gap in r²SCAN+rVV10 of a compound with moments on an open d shell can be several times too narrow.", "r²SCAN+rVV10 can choose the wrong magnetic order, or give one to a crystal that really has none."], "structure": {"cell": {"a": 5.806, "b": 10.053, "c": 6.628, "beta": 106.88}, "sites": [["Ni", "4g", 0, 0.1666, 0], ["P", "4i", 0.4424, 0, 0.8295], ["S", "4i", 0.2384, 0, 0.241], ["S", "8j", 0.2516, 0.3287, 0.2403]], "relaxed_in": "r²SCAN+rVV10", "before_relaxation": {"source": "a calculated one from the Materials Project", "space_group": "C2/m", "cell": {"a": 5.82, "b": 10.084, "c": 6.896, "beta": 106.22}, "sites": [["Ni", "4g", 0, 0.1669, 0], ["P", "4i", 0.4448, 0, 0.8351], ["S", "4i", 0.2305, 0, 0.2293], ["S", "8j", 0.2492, 0.3271, 0.2292]]}}, "values": {"formation_energy_eV_per_atom": -0.428, "energy_above_hull_meV_per_atom": 0, "cohesive_energy_eV_per_atom": 3.97, "band_gap_eV": 1.54, "gap_is_direct": false, "least_direct_gap_eV": 1.64, "density_g_per_cm3": 3.33, "volume_Å3_per_atom": 18.51, "magnetic_order": "antiferromagnetic", "kind_of_order_is_decided_in_this_method": true, "net_moment_μB_per_formula_unit": 0.0, "dimensions_of_bonding": 2, "is_polar": false, "nearest_neighbours_Å": {"P–S": 2.04, "Ni–S": 2.44}, "neighbours": {"Ni": "6 S (4 at 2.44 and 2 at 2.45 Å) [NiS₆ octahedron, angles 85 to 96°]", "P": "3 S at 2.04 Å and 1 P at 2.16 Å", "S1": "1 P at 2.04 Å and 2 Ni at 2.45 Å", "S2": "1 P at 2.04 Å and 2 Ni at 2.44 Å"}, "shortest_distances_of_other_pairs_Å": {"Ni–Ni": 3.35}, "lowest_mixture_of_other_formulas": [{"formula": "NiS2", "space_group": "Pa-3", "share_of_atoms": 0.436, "formation_energy_eV_per_atom": -0.46, "structure_is_from": "the Materials Project"}, {"formula": "P4S7", "space_group": "P2_1/c", "share_of_atoms": 0.4, "formation_energy_eV_per_atom": -0.223, "structure_is_from": "the Materials Project"}, {"formula": "NiPS", "space_group": "Pbcn", "share_of_atoms": 0.164, "formation_energy_eV_per_atom": -0.461, "structure_is_by_analogy": true}], "energy_above_that_mixture_meV_per_atom": -63}, "measured": ["Measured: band gap 1.6 eV (monoclinic, approximate).", "Measured: band gap 1.6 eV.", "Measured: band gap 1.8 eV (monoclinic layered, single crystal, spectroscopic ellipsometry).", "Measured: optical gap 1.6 eV (monoclinic)."], "notes_on_the_results": {"notes": ["Through its 6 S, Ni shares edges with 3 Ni, and corners with 6 P. Through its 3 S, P shares corners with 6 Ni.", "The strongest bonds, judged by their lengths, form layers, and the shortest contact between those is P–S at 3.73 Å.", "The formation energy is relative to ferromagnetic fcc Ni, black P (measured enthalpies usually start from red P or else from white P, which lies higher) and orthorhombic S₈.", "The NiPS in the mixture lies 10 meV per atom below a measured form, which is in space group P2_13 (COD 9012257).", "The relaxed crystal is itself among the listed phases, one from the Materials Project, and the Materials Project or the COD lists a sample in its space group."]}, "run_times": {"relaxation_and_ground_state": ["r²SCAN+rVV10 single point, 5 runs (10 atoms): from 9 s (100 k-points, light settings) to 17 s (100 k-points, spin-polarised, light settings) on 4 vCPUs (AMD EPYC), summing to 66 s.", "r²SCAN+rVV10 single point, 13 runs (spin-polarised): from 7 s (20 atoms, 50 k-points, light settings) to 17 s (10 atoms, 240 k-points) on 16 vCPUs (AMD EPYC), summing to 2.2 min.", "r²SCAN+rVV10 relaxation, 5 runs (spin-polarised): from 11 s (10 atoms, 192 k-points, 2 steps) to 18 s (20 atoms, 96 k-points, 2 steps) on 16 vCPUs (AMD EPYC), summing to 69 s.", "r²SCAN+rVV10 single point with band energies, 3 runs (20 atoms, 96 k-points, spin-polarised): from 17 s (bands at 30 k-points) to 30 s (bands at 77 k-points) on 16 vCPUs (AMD EPYC), summing to 67 s.", "Together these used 76 vCPU-minutes."]}}